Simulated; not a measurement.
{"formula": "Ca2WO5", "space_group": "C2", "property": "lattice thermal conductivity", "of": {"temperature_K": 600}, "method": {"name": "the phonons' Boltzmann equation with three-phonon, four-phonon and isotope scattering, and wave-like tunnelling between branches, on forces from r²SCAN", "program": "The DFT code, phono3py 4.13 and FourPhonon 1.3, with our own scripts for the force constants", "known_error": "In our test of r²SCAN near 300 K on 7 crystals with such strongly damped phonons, it was typically a factor of 1.4 from the measured value, and mostly too low."}, "notes": ["The crystal is taken as perfectly ordered, and any mixing of its elements on one kind of site, as in a solid solution, would usually lower the conductivity, and greatly if their masses differ widely.", "The conductivity is a mean over directions, for the perfect lattice as it is at 0 K, whether or not that survives to this temperature.", "The force constants were fitted to the forces in 178 randomly displaced supercells, with Born charges found by perturbation theory with r²SCAN.", "The strongest bonds set the cubic forces' share, which says little of a loosely held atom.", "The carriers' medians are weighted by the heat that each mode carries, and that of the free path needn't be the product of the other two. These medians follow whichever modes still carry the heat, so more scattering can raise them.", "Branches are counted from the lowest at each wavevector.", "The phonons' mesh has 1,350 wavevectors, and a listed mode's share of the heat is that of all its equivalent wavevectors together. The modes nearest Γ also stand for the longer waves that the mesh misses, so their shares, and those of the lowest frequencies, depend on the mesh. The four-phonon rates are sampled at random, so the lifetime and share of a mode that is scattered mostly that way can be far off.", "Tunnelling between branches is in the conductivity, and is left out of the shares of the heat and of the medians.", "An element's sites are numbered in the order in which the structure lists them.", "Wavevectors q are in the reciprocal axes of the conventional cell.", "The values leave out spin–orbit coupling.", "The remaining notes are on the crystal's structure and ground state.", "In a wide-gap oxide of Ti, V, Nb, Ta, Mo or W, the gap in r²SCAN is typically 0 to 15% below the measured edge of absorption, by our tests."], "caution": "Some of these results are doubtful; see the notes after them.", "structure": {"cell": {"a": 10.57, "b": 4.236, "c": 6.498, "beta": 124.25}, "sites": [["Ca", "4c", 0.1922, 0, 0.7394], ["W", "2a", 0, 0.0603, 0], ["O", "2a", 0, 0.4826, 0], ["O", "4c", 0.0452, 0.9809, 0.3191], ["O", "4c", 0.2107, -0.0008, 0.125]], "relaxed_in": "r²SCAN", "starting_structure": "a calculated one from the Alexandria database"}, "values": {"conductivity_W_per_m_K": 2.7, "conductivity_by_axis_W_per_m_K": {"a": 3.0, "b": 2.4, "c": 3.1}, "principal_conductivities_W_per_m_K": [2.3, 2.4, 3.3], "isotopically_pure_conductivity_W_per_m_K": 2.7, "conductivity_in_100_nm_grains_W_per_m_K": 2.2, "conductivity_by_axis_within_one_100_nm_grain_W_per_m_K": {"a": 2.4, "b": 2.0, "c": 2.6}, "frequency_below_which_heat_is_carried_in_100_nm_grains_cm-1": {"50%": 67, "90%": 453}, "percent_of_heat_by_the_lowest_three_branches_in_100_nm_grains": 71, "lattice_thermal_diffusivity_mm2_per_s": 1.0, "isochoric_heat_capacity_MJ_per_m3_K": 2.55, "heat_carriers": {"median_free_path_nm": 13, "median_speed_km_per_s": 2.7, "median_lifetime_ps": 4.2, "percent_of_heat_capacity_that_carries_half_the_heat": 1.0}, "frequency_below_which_heat_is_carried_cm-1": {"50%": 56, "90%": 383}, "percent_of_heat_by_frequency_cm-1": {"0 to 100": 75, "100 to 200": 9, "200 to 300": 4, "300 to 400": 3, "400 to 500": 2, "500 to 600": 0, "600 to 700": 3, "over 700": 4}, "percent_of_heat_by_branch": {"1": 24, "2": 31, "3": 22, "4": 3, "5": 2, "6": 1, "7 to 24": 17}, "modes_that_carry_the_most_heat": [{"branch": 2, "at": "q = (0, 1/15, 0)", "equivalent_wavevectors": 2, "frequency_cm-1": 15, "speed_km_per_s": 2.7, "lifetime_ps": 93, "percent_of_heat": 2.4}, {"branch": 1, "at": "q = (1/5, 0, −1/9)", "equivalent_wavevectors": 2, "frequency_cm-1": 19, "speed_km_per_s": 2.8, "lifetime_ps": 57, "percent_of_heat": 2.1}, {"branch": 3, "at": "q = (1/5, 1/15, −1/9)", "equivalent_wavevectors": 4, "frequency_cm-1": 45, "speed_km_per_s": 5.2, "lifetime_ps": 10, "percent_of_heat": 2.0}, {"branch": 1, "at": "q = (1/5, 0, 0)", "equivalent_wavevectors": 2, "frequency_cm-1": 19, "speed_km_per_s": 3.0, "lifetime_ps": 45, "percent_of_heat": 1.9}, {"branch": 3, "at": "q = (0, 1/15, 1/9)", "equivalent_wavevectors": 4, "frequency_cm-1": 47, "speed_km_per_s": 5.4, "lifetime_ps": 8.6, "percent_of_heat": 1.8}, {"branch": 3, "at": "q = (0, 0, 1/9)", "equivalent_wavevectors": 2, "frequency_cm-1": 43, "speed_km_per_s": 6.0, "lifetime_ps": 11, "percent_of_heat": 1.8}, {"branch": 3, "at": "q = (1/5, 0, −1/9)", "equivalent_wavevectors": 2, "frequency_cm-1": 39, "speed_km_per_s": 5.8, "lifetime_ps": 12, "percent_of_heat": 1.8}, {"branch": 2, "at": "q = (1/5, 1/15, 0)", "equivalent_wavevectors": 4, "frequency_cm-1": 28, "speed_km_per_s": 2.9, "lifetime_ps": 29, "percent_of_heat": 1.8}], "heat_capacity_weighted_anharmonic_linewidth_percent_of_frequency": 5.1, "cubic_forces_at_classical_thermal_displacements_percent_of_harmonic": 21, "four_phonon_percent_of_heat_carrying_phonons_scattering": 15, "tunnelling_percent_of_conductivity": 16}, "ground_state": {"method": "r²SCAN", "program": "dft", "energy_above_hull_meV_per_atom": 71, "magnetic_order": "none"}, "notes_on_the_results": {"notes": ["The direction of the lowest principal value lies 21° from the normal to b and c.", "The conductivity would be 17% higher without four-phonon scattering, and 1% lower in the relaxation-time approximation.", "Our own correction for the longest sound waves, which phono3py's mesh samples poorly, gives 10% of the conductivity.", "The grains' walls are taken to scatter every phonon. The conductivity in grains includes 0.43 W/(m K) of tunnelling, which was calculated again with the walls' scattering added to the modes' widths. The values by axis within one grain include tunnelling.", "Tunnelling isn't calculated again for the mean values without four-phonon scattering and with one isotope of each element, but is held at 0.43 W/(m K).", "By the fitted force constants, the lowest optical mode at Γ is 157 cm⁻¹, moving the atoms mostly along b, with 52% of its kinetic energy on Ca, 32% on O (18% on O2 and 13% on O3) and 16% on W; and the lowest mode of the waves that double the cell, at q = (0, 0, 1/2), is 34 cm⁻¹, moving the atoms mostly along b, with 55% of its kinetic energy on W, 23% on Ca and 22% on O. Under 40 cm⁻¹ the fit can be off by tens of cm⁻¹, and can hide a weak instability. A mode can be low because its atoms are heavy, so these shares needn't show which atom is held most loosely.", "At 600 K its phonons are strongly damped. Heat then also shifts their frequencies, which is left out, and can change the value by a third or more.", "A separate calculation of its harmonic spectrum, by frozen waves, found no imaginary mode at its own wavevectors.", "The remaining notes are on the crystal's structure and ground state.", "Another structure of this formula, one from the Materials Project in space group P2_1/c, lies 29 meV per atom below the crystal."]}, "run_times": {"this_property": ["Drawing of randomly displaced supercells: 2 s on 4 vCPUs (Intel Xeon).", "r²SCAN single point, 178 runs: from 7 s (24 atoms, 6 k-points) to 24 s (40 atoms, 9 k-points) on 4 vCPUs (AMD EPYC), summing to 44 min.", "r²SCAN single point, 4 runs (40 atoms, 12 k-points): 7 to 11 s each on 16 vCPUs (AMD EPYC), summing to 35 s.", "r²SCAN DFPT permittivity and Born charges with their ground state (8 atoms, 72 k-points, further k-points of its own for the field's response): 10 s on 16 vCPUs (AMD EPYC).", "phono3py and FourPhonon, phonon Boltzmann transport with three-phonon scattering and randomly sampled four-phonon processes, after a fit of force constants to given forces (8 atoms, 1,350 three-phonon q-points): 5.1 min on 16 vCPUs (AMD EPYC).", "Together these used 4.5 vCPU-hours."]}}